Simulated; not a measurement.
{"title": "Solution and diffusion of O in amorphous Ti₃₅Al₁₅N₅₀", "host": "amorphous Ti₃₅Al₁₅N₅₀", "guest": "O", "method": "Plane-wave PAW DFT in VASP 6.6.1, as means over periodic cells of 100 to 120 atoms that learned potentials quenched. The learned potential PET-MAD-S 1.6 mapped the guest's sites and hops. r²SCAN chose among them, and relaxed the lowest site and the highest saddle. PBEsol and RPBE are single points on those structures, scaled to their own volumes of the host, and may themselves prefer others. The searches, relaxations and vibrations used 400 eV, the k-point (¼, ¼, ¼), Gaussian smearing of 0.15 eV and, for most elements, cheaper PAW files. The final single points used 500 eV, a shifted 2×2×2 mesh and smearing of 0.1 eV, extrapolated to none, with the files N_GW_new, O_GW_new, Al, Ti_sv. Atoms were moved without spin. r²SCAN's final run was repeated from starting moments for the glass alone, and for another structure if that or a rough test of its own gained over 0.01 eV. The lower counts, and the other methods have no spin. r²SCAN favours moments, so a few μB in a cell needn't mean that the real glass is magnetic. The potential's own forces on the glass alone were subtracted from it, and we added weak springs against the glass's rearrangements, which it puts too low. Sites and tops were ranked by DFT's single points, less the potential's estimate of their further relaxation, and it also chose the steps of DFT's relaxations. The highest saddle was converged on DFT's forces, has a negative curvature along its mode, and was relaxed to both sides. The energies of the other sites and tops are r²SCAN's single points at structures that the potential relaxed, and so are too high, and can lie over the converged saddle. The chain's neighbours and jumps are all the potential's, and its sample of places is spread evenly over the potential's ranking.", "lab_check": "This sort of case hasn't been checked against measurements. For H in metallic glasses, the same calculation mostly gave barriers that were too high, by 30 to 80%, and too low a D.", "known_errors": "Six cells with H, O or F were repeated in r²SCAN in four ways: on a 3×3×3 mesh, at 600 eV with more exact PAW files, relaxed on the final settings, and in a second program (our DFT code). The activation energy of diffusion moved by at most 0.08 eV or 6%, and the solution energy by at most 0.03 eV or 14% for H, and 0.11 eV or 3% for O and F. The search can err by more. A harder map, from another seed, changed neither energy in three cells with H. In six with O or F it left the solution energy alone, and changed the activation energy by −7 to +3%, or once by −13% through a fall of the glass's own. In three with Cl it moved the solution energy by −0.9 to +0.2 eV (up to 70%), and the activation energy by −8 to +39%. Relaxing four more sites in DFT gave a lower total energy in 2 of 12 cells with O or F, by 8 and 24% of the activation energy, perhaps through falls of the glass's own. No other guest had these tests. They came before a further search, with the guest in each host atom's place, which a cell names if it had it. Between the cells of one glass, the activation energy of diffusion has a standard deviation of about 15%. The solution energy's is 0.06 eV for H in alloys and 0.2 eV in nitrides and carbides (of a typical 0.4 eV), 0.2 to 0.3 eV for N, O and F (about 10%), 0.3 to 0.4 eV for B, C and Cl (35 to 50%), and 0.2, 0.45 and 0.7 eV for He, S and Ar (about 20%). Br's is 0.7 eV, as large as its typical value. A smaller difference between two hosts may be chance.", "the_host": {"cells": "3 periodic cells with no surface, chosen from four or five for a low energy and no strong Bragg peak, though so small a cell can be partly ordered or demixed. Learned potentials quenched them from the melt (NEP89, under 1 GPa, at about 400 K/ps; PET-MAD-S 1.6 at about 200 K/ps), with springs to keep hot anions from pairing. The learned PET-MAD-S 1.6 annealed each briefly and kept whichever of 430 or more local disturbances, swaps of unlike atoms among them, lowered it, and r²SCAN relaxed it to about zero stress, in our DFT code, which also gave its density and modulus. Such a glass can still settle further, and a deposited film can be more porous, less pure or crystalline.", "atoms_in_a_cell": {"Al": 18, "N": 60, "Ti": 42}, "density_g_cm3": 4.16, "rough_bulk_modulus_GPa": 170}, "definitions": "The guest is one added, neutral atom in a cell of fixed size. No atom is taken out, so a slow reaction with the film could end lower. Its solution energy is that of the lowest site found, over the glass and one atom's share of triplet O₂ gas, in the same method. The activation energy of permeation is that of the highest saddle on the lowest chain of hops found that repeats without end, in whichever direction is easiest, from the same zero, and can be negative. That of diffusion is the difference of the two. Both are for a dilute guest that has found the lowest site, with no pores, surfaces or other guests, and none of the three includes vibrations. A chain restores the glass once in each period, so any easier way that leaves it changed, as by trading places with its atoms, is missed. Sites at which the potential shows that the glass has had a fall of its own aren't used. Where DFT still finds that the glass's moves at the site or the saddle lower it without the guest, that energy counts from the lower glass. The guest's own damage can hide such a fall, and none is taken out of the total energies of the chain and the other places. Vibrations are the guest's own, harmonic, with the host held, and at the saddle the two highest count. All three can be real there, since the unstable mode also moves the host. A zero-point term is to be added to its energy. D can be off by several orders of magnitude, and by most when cold. It's the chain's mean squared jump times the quantum harmonic rate from the lowest site over the highest saddle, with no tunnelling, no other sites filled and no other saddles. Its mean over the cells is geometric. A partial volume comes from the rise in pressure and the host's rough bulk modulus, and so does the estimated change at a relaxed volume, which isn't included in any value. Neighbours are at most 15% farther than the nearest atom, or 28% once each distance is divided by the sum of the two covalent radii. atoms_near gives the x, y and z from the guest, in Å, of the atoms within 3.4 Å. Charges are Bader's.", "means_over_the_cells": {"solution_energy_eV": {"r²SCAN": -5.31, "PBEsol": -4.98, "RPBE": -4.46}, "activation_energy_of_permeation_eV": {"r²SCAN": -1.95, "PBEsol": -1.75, "RPBE": -1.51}, "activation_energy_of_diffusion_eV": {"r²SCAN": 3.23, "PBEsol": 3.13, "RPBE": 2.76}, "zero-point_terms_eV": {"r²SCAN": {"solution_energy": 0.04, "activation_energy_of_permeation": 0.02, "activation_energy_of_diffusion": -0.02}}, "log10_of_D_in_m²_per_s": {"25 °C": {"r²SCAN": -61.3, "PBEsol": -59.6, "RPBE": -53.3, "spread": 8.0}, "100 °C": {"r²SCAN": -50.3, "PBEsol": -49.0, "RPBE": -43.9, "spread": 6.4}, "400 °C": {"r²SCAN": -30.8, "PBEsol": -30.1, "RPBE": -27.3, "spread": 3.5}}, "log10_of_the_ideal_gas's_pressure_in_bar_that_half_fills_the_lowest_site": {"25 °C": {"r²SCAN": -169.4, "PBEsol": -158.1, "RPBE": -140.7, "spread": 28.7}, "100 °C": {"r²SCAN": -133.4, "PBEsol": -124.4, "RPBE": -110.5, "spread": 23.0}, "400 °C": {"r²SCAN": -69.8, "PBEsol": -64.8, "RPBE": -57.0, "spread": 12.7}}}, "methods_agree_on_the_sign_of": {"solution_energy": true, "activation_energy_of_permeation": true}, "methods'_spread_as_a_%_of_the_activation_energy_of_diffusion": 15, "by_cell": {"cell 1": {"search": "On the potential, 330 starts, 150 shakes of the lower sites and 610 rough paths gave sites at 147 places over 1 Å apart, and 68 saddles. No saddles were found to join 13 of the paths that were refined, which count by their highest points. In its further search for the lowest site, 1590 starts had the guest in a host atom's place, and that atom in a hole beside it.", "solution_energy_eV": {"r²SCAN": -5.6, "PBEsol": -5.17, "RPBE": -4.52}, "activation_energy_of_permeation_eV": {"r²SCAN": -2.26, "PBEsol": -2.07, "RPBE": -1.75}, "activation_energy_of_diffusion_eV": {"r²SCAN": 3.34, "PBEsol": 3.1, "RPBE": 2.77}, "r²SCAN": {"lowest_site": {"neighbours_Å": "Al 1.80, Al 1.89, Al 1.92, Ti 2.23", "charge_e": -1.66, "cell's_moment_μB": {"with_the_guest": 0.0, "glass_alone": 0.0}, "wavenumbers_per_cm": "411, 505, 627", "partial_volume_Å³": -4.6, "estimated_change_at_a_relaxed_volume_eV": 0.0, "host's_largest_move_Å": "N 0.41", "without_the_guest": "the glass relaxes to another state, at +0.01 eV on the searches' settings", "atoms_near": "Al -1.28 -0.30 -1.23; Al -0.60 1.79 0.10; Al -0.48 -0.59 1.77; Ti 2.19 -0.38 -0.20; N 1.54 -1.26 1.47; N -1.38 1.07 1.81; N -2.07 1.40 -1.01; N -0.30 -0.35 -2.79; N 0.44 2.44 -1.51; N -2.31 -1.69 -0.62; N 2.48 1.49 0.73; N 1.83 -2.28 -1.12; Ti 1.94 0.55 2.41; N 2.29 0.56 -2.09; Al 0.75 1.29 -2.91"}, "highest_saddle": {"neighbours_Å": "Al 1.75, Al 1.81, Al 1.93, Al 2.18", "charge_e": -1.69, "cell's_moment_μB": {"with_the_guest": 0.0, "glass_alone": 0.0}, "wavenumbers_per_cm": "338, 415, 807", "partial_volume_Å³": 9.3, "estimated_change_at_a_relaxed_volume_eV": -0.03, "host's_largest_move_Å": "N 0.89", "without_the_guest": "the glass relaxes to another state, at -0.13 eV on the searches' settings", "atoms_near": "Al -0.98 1.09 0.96; Al 0.27 -1.59 -0.82; Al 1.71 -0.38 0.82; Al 0.91 1.17 -1.60; N 1.97 -0.42 -1.16; N -0.65 2.07 -0.94; N 0.85 -2.16 0.97; N -1.04 -0.14 2.46; N -1.08 -1.58 -2.13; N 1.62 0.79 2.24; Al -0.50 -1.87 2.15; N -2.81 0.87 0.56; N -0.44 2.66 1.93"}, "total_energies_over_the_lowest_site's_on_the_searches'_settings_eV": {"an_even_sample_of_the_places": [["3 Al, 1 Ti", 1.24], ["5 Ti", 1.53], ["4 Ti", 1.41], ["5 Ti", 2.42], ["1 Al, 2 Ti", 3.28], ["1 Al, 1 N, 2 Ti", 4.97], ["1 N, 3 Ti", 5.66], ["3 Al, 1 N, 1 Ti", 5.88], ["1 Al, 1 N, 2 Ti", 6.12], ["1 N, 3 Ti", 7.1]], "one_period_of_the_chain": [{"from": "3 Al, 1 Ti", "site_eV": 1.33, "jump_Å": 2.1, "through": "3 Al", "converged_saddle_eV": 3.24}, {"from": "4 Al", "site_eV": 2.05, "jump_Å": 1.6, "through": "3 Al", "top_eV": 2.03}, {"from": "2 Al, 1 Ti", "site_eV": 1.37, "jump_Å": 0.0, "through": "2 Al, 1 Ti", "top_eV": 1.34}, {"from": "2 Al, 1 Ti", "site_eV": 1.36, "jump_Å": 0.4, "through": "3 Al, 1 Ti", "top_eV": 2.27}, {"from": "3 Al, 1 Ti", "site_eV": 1.99, "jump_Å": 0.0, "through": "3 Al, 1 Ti", "top_eV": 1.97}, {"from": "3 Al, 1 Ti", "site_eV": 1.95, "jump_Å": 0.8, "through": "3 Al, 1 Ti", "top_eV": 2.28}, {"from": "3 Al, 1 Ti", "site_eV": 1.62, "jump_Å": 0.5, "through": "3 Al, 1 Ti", "top_eV": 2.89}, {"from": "3 Al", "site_eV": 2.07, "jump_Å": 2.9, "through": "2 Al", "rough_path's_top_eV": 3.03}, {"from": "2 Al, 2 Ti", "site_eV": 1.33, "jump_Å": 1.4, "through": "1 Al, 2 Ti", "top_eV": 2.4}, {"from": "1 Al, 3 Ti", "site_eV": 2.35, "jump_Å": 2.4, "through": "3 Ti", "top_eV": 2.92}, {"from": "1 Al, 3 Ti", "site_eV": 1.47, "jump_Å": 0.2, "through": "1 Al, 3 Ti", "top_eV": 1.97}, {"from": "1 Al, 3 Ti", "site_eV": 1.87, "jump_Å": 1.8, "through": "1 Al, 4 Ti", "top_eV": 2.32}, {"from": "1 Al, 3 Ti", "site_eV": 2.27, "jump_Å": 1.7, "through": "1 Al, 3 Ti", "top_eV": 2.41}, {"from": "4 Ti", "site_eV": 0.71, "jump_Å": 0.0, "saddle": "none on the potential"}, {"from": "4 Ti", "site_eV": 0.64, "jump_Å": 2.5, "through": "1 Al, 2 Ti", "top_eV": 2.36}, {"from": "1 Al, 1 Ti", "site_eV": 1.54, "jump_Å": 1.3, "through": "1 Al, 1 Ti", "top_eV": 2.9}, {"from": "1 Al, 1 Ti", "site_eV": 2.58, "jump_Å": 1.5, "through": "1 Al, 1 Ti", "top_eV": 2.63}, {"from": "2 Al, 1 Ti", "site_eV": 2.11, "jump_Å": 0.9, "through": "2 Al, 1 Ti", "top_eV": 2.03}, {"from": "3 Al, 1 Ti", "site_eV": 1.79, "jump_Å": 1.6, "through": "3 Al, 1 Ti", "top_eV": 1.8}, {"from": "3 Al, 1 Ti", "site_eV": 0.11, "jump_Å": 2.6, "through": "2 Al", "top_eV": 3.12}, {"from": "3 Al, 1 Ti", "site_eV": 1.59, "jump_Å": 0.0, "through": "3 Al, 1 Ti", "top_eV": 1.71}, {"from": "3 Al, 1 Ti", "site_eV": 1.4, "jump_Å": 2.1, "through": "3 Al, 1 Ti", "top_eV": 2.86}]}}}, "cell 2": {"search": "On the potential, 220 starts, 100 shakes of the lower sites and 351 rough paths gave sites at 118 places over 1 Å apart, and 45 saddles. No saddles were found to join 14 of the paths that were refined, which count by their highest points. Of its 186 minima, 2 weren't used, as the glass there had made a move that, on the potential, also lowers it without the guest. In its further search for the lowest site, 1648 starts had the guest in a host atom's place, and that atom in a hole beside it.", "solution_energy_eV": {"r²SCAN": -4.77, "PBEsol": -4.6, "RPBE": -4.03}, "activation_energy_of_permeation_eV": {"r²SCAN": -1.64, "PBEsol": -1.43, "RPBE": -1.27}, "activation_energy_of_diffusion_eV": {"r²SCAN": 3.12, "PBEsol": 3.16, "RPBE": 2.75}, "r²SCAN": {"lowest_site": {"neighbours_Å": "Al 1.78, Ti 1.95, Ti 2.37, Ti 2.45", "charge_e": -1.45, "cell's_moment_μB": {"with_the_guest": 1.78, "glass_alone": 2.05}, "wavenumbers_per_cm": "279, 483, 561", "partial_volume_Å³": 7.0, "estimated_change_at_a_relaxed_volume_eV": -0.02, "host's_largest_move_Å": "N 2.32", "without_the_guest": "the glass relaxes to another state, at -0.02 eV on the searches' settings", "atoms_near": "Al -1.57 0.33 0.77; Ti -0.55 0.65 -1.76; Ti -0.56 -2.16 -0.80; Ti 1.99 -0.90 -1.09; N 1.05 -2.24 0.29; N 0.29 -1.06 -2.32; N 0.67 0.61 2.47; Ti 1.13 -1.28 2.03; N -2.41 0.76 -0.87; N -2.27 -1.80 0.28; N -1.53 2.25 1.20; N 0.62 2.26 -1.98; Ti -0.05 2.41 2.32; Ti 2.82 1.49 1.09"}, "highest_saddle": {"neighbours_Å": "Ti 1.80, Ti 1.94", "charge_e": -1.14, "cell's_moment_μB": {"with_the_guest": 0.0, "glass_alone": 2.05}, "wavenumbers_per_cm": "156, 500, 644", "partial_volume_Å³": 9.2, "estimated_change_at_a_relaxed_volume_eV": -0.04, "host's_largest_move_Å": "N 0.78", "without_the_guest": "the glass relaxes back", "atoms_near": "Ti -0.72 0.90 -1.39; Ti -1.10 1.03 1.23; N 0.50 -0.83 -2.21; N -0.39 -0.77 2.28; N 0.87 2.29 0.81; N -2.58 -0.02 0.44; Al 1.11 0.34 2.42; Al 2.34 1.46 -0.05; Al -0.47 -2.38 1.35; Ti -2.31 -1.36 -0.87; N -1.70 2.27 -0.41; N 2.62 0.07 1.32; N 1.18 -2.86 0.61; N 0.31 2.17 -2.38; Al 2.64 -1.76 0.83; N -2.25 0.27 -2.46"}, "total_energies_over_the_lowest_site's_on_the_searches'_settings_eV": {"an_even_sample_of_the_places": [["1 Al, 3 Ti", 0.84], ["2 Al, 2 Ti", 1.57], ["1 Al, 3 Ti", 2.04], ["1 Al, 3 Ti", 2.02], ["5 Ti", 2.51], ["2 N, 5 Ti", 2.88], ["1 Al, 1 N, 2 Ti", 4.77], ["1 Al, 1 N, 3 Ti", 5.21], ["1 Al, 1 N, 2 Ti", 5.22], ["1 Al, 1 N, 2 Ti", 6.17]], "one_period_of_the_chain": [{"from": "3 Ti", "site_eV": 2.59, "jump_Å": 1.8, "through": "2 Ti", "converged_saddle_eV": 3.17}, {"from": "2 Al, 2 Ti", "site_eV": 1.98, "jump_Å": 3.3, "through": "1 Al, 1 Ti", "rough_path's_top_eV": 2.76}, {"from": "3 Ti", "site_eV": 1.02, "jump_Å": 1.3, "through": "3 Ti", "top_eV": 1.48}, {"from": "4 Ti", "site_eV": 1.28, "jump_Å": 0.6, "through": "3 Ti", "top_eV": 1.3}, {"from": "4 Ti", "site_eV": 1.14, "jump_Å": 1.4, "through": "2 Ti", "top_eV": 1.93}, {"from": "3 Ti", "site_eV": 1.84, "jump_Å": 1.7, "through": "1 Al, 3 Ti", "top_eV": 2.62}, {"from": "1 Al, 3 Ti", "site_eV": 2.4, "jump_Å": 0.7, "through": "1 Al, 3 Ti", "top_eV": 2.36}, {"from": "1 Al, 3 Ti", "site_eV": 2.19, "jump_Å": 1.7, "saddle": "none on the potential"}, {"from": "1 Al, 3 Ti", "site_eV": 0.54, "jump_Å": 3.4, "through": "3 Al", "rough_path's_top_eV": 2.96}, {"from": "4 Al", "site_eV": 2.78, "jump_Å": 1.1, "through": "4 Al", "top_eV": 2.73}, {"from": "3 Al", "site_eV": 1.97, "jump_Å": 1.2, "through": "2 Al", "top_eV": 1.99}, {"from": "3 Al, 1 Ti", "site_eV": 1.01, "jump_Å": 0.2, "saddle": "none on the potential"}, {"from": "3 Al, 1 Ti", "site_eV": 0.99, "jump_Å": 0.9, "saddle": "none on the potential"}, {"from": "2 Al, 1 Ti", "site_eV": 1.74, "jump_Å": 1.9, "through": "2 Al, 1 Ti", "top_eV": 1.97}, {"from": "1 Al, 2 Ti", "site_eV": 1.54, "jump_Å": 1.5, "through": "3 Al, 1 Ti", "top_eV": 2.02}, {"from": "3 Al, 1 Ti", "site_eV": 1.6, "jump_Å": 0.4, "through": "2 Al, 1 Ti", "top_eV": 1.95}, {"from": "2 Al, 1 Ti", "site_eV": 1.89, "jump_Å": 0.5, "saddle": "none on the potential"}, {"from": "2 Al, 1 Ti", "site_eV": 1.95, "jump_Å": 1.1, "through": "2 Al, 2 Ti", "top_eV": 2.27}, {"from": "1 Al, 3 Ti", "site_eV": 1.66, "jump_Å": 2.6, "through": "1 Al, 1 Ti", "top_eV": 3.23}, {"from": "3 Ti", "site_eV": 1.39, "jump_Å": 1.2, "through": "1 Al, 2 Ti", "top_eV": 2.69}]}}}, "cell 3": {"search": "On the potential, 220 starts, 100 shakes of the lower sites and 626 rough paths gave sites at 127 places over 1 Å apart, and 73 saddles. No saddles were found to join 21 of the paths that were refined, which count by their highest points. In its further search for the lowest site, 1585 starts had the guest in a host atom's place, and that atom in a hole beside it.", "solution_energy_eV": {"r²SCAN": -5.56, "PBEsol": -5.15, "RPBE": -4.83}, "no_activation_energy": "DFT converged no saddle at the highest top of the lowest chain. r²SCAN's single point at the potential's structure for that top lies 3.16 eV over the lowest site, in total energy on the searches' settings.", "r²SCAN": {"lowest_site": {"neighbours_Å": "Al 1.76, Ti 1.93, Al 2.00", "charge_e": -1.54, "cell's_moment_μB": {"with_the_guest": 1.36, "glass_alone": 1.63}, "wavenumbers_per_cm": "352, 374, 678", "partial_volume_Å³": 8.9, "estimated_change_at_a_relaxed_volume_eV": -0.03, "host's_largest_move_Å": "N 3.03", "without_the_guest": "the glass relaxes to another state, at +0.18 eV on the searches' settings", "atoms_near": "Al 0.89 1.37 0.65; Ti -1.90 -0.34 -0.08; Al 0.30 -1.03 1.69; N 0.99 0.54 2.37; N -1.54 -1.41 1.69; N 1.45 -2.23 0.79; N 2.22 1.89 -0.55; Ti 1.41 -2.38 -1.22; N -2.32 0.45 -1.92; N -0.22 2.76 1.29; N -0.02 -2.00 -2.48; N -0.06 1.18 -3.02; Ti -1.00 -0.53 -3.13"}, "total_energies_over_the_lowest_site's_on_the_searches'_settings_eV": {"an_even_sample_of_the_places": [["3 Al, 1 Ti", 0.68], ["4 Ti", 1.52], ["2 Al, 2 Ti", 2.48], ["4 Ti", 2.37], ["1 Al, 3 Ti", 2.64], ["2 Al, 2 Ti", 3.85], ["1 N, 2 Ti", 5.3], ["1 N, 3 Ti", 5.65], ["1 Al, 1 N, 2 Ti", 5.99], ["1 N, 3 Ti", 6.98]]}}}}, "doubts": ["Some of these results are doubtful; see the notes after them."], "notes_on_the_results": {"doubts": ["In cell 1, some or all of the glass's moves at the highest saddle lead, without the guest, to a state 0.14 eV lower in r²SCAN. That energy counts from the lower glass, and the values that rest on it are unsure by as much.", "In cell 1, DFT didn't join one of the chain's converged saddles to both sites of its hop, so that hop may have a higher one.", "In cell 2, at the lowest site one of the host's N atoms has moved 2.3 Å, to another place. The search can miss lower sites of that sort, and the way to this one wasn't calculated.", "In cell 3, at the lowest site one of the host's N atoms has moved 3.0 Å, to another place. The search can miss lower sites of that sort, and the way to this one wasn't calculated.", "The mean activation energies are over only 2 of the 3 cells."]}, "run_times": ["r²SCAN relaxation of the glass alone, in VASP, 3 runs (120 atoms): 583 to 7,704 s each on 16 vCPUs (AMD EPYC, Intel Xeon).", "a map of the guest's sites and hops on the learned potential PET-MAD-S 1.6, 3 runs (121 atoms): 4,825 to 6,152 s each on 32 vCPUs (AMD EPYC, Intel Xeon).", "r²SCAN single points, relaxations and vibrations at the guest's sites, in VASP, 6 runs (121 atoms): 1,130 to 3,905 s each on 32 vCPUs (AMD EPYC, Intel Xeon).", "final r²SCAN single point without spin, in VASP, 10 runs (120 to 121 atoms): 927 to 1,333 s each on 32 vCPUs (AMD EPYC, Intel Xeon).", "final r²SCAN single point with spin, in VASP, 7 runs (120 to 121 atoms): 2,118 to 3,904 s each on 32 vCPUs (AMD EPYC, Intel Xeon).", "r²SCAN single points with and without spin, in VASP, 7 runs (120 to 121 atoms): 649 to 852 s each on 16 vCPUs (AMD EPYC, Intel Xeon).", "final PBEsol single point without spin, in VASP, 10 runs (120 to 121 atoms): 254 to 464 s each on 32 vCPUs (AMD EPYC, Intel Xeon).", "final RPBE single point without spin, in VASP, 10 runs (120 to 121 atoms): 294 to 805 s each on 32 vCPUs (AMD EPYC, Intel Xeon).", "r²SCAN relaxation of the glass with its guest taken out, in VASP, 11 runs (120 atoms): 492 to 1,643 s each on 16 vCPUs (AMD EPYC, Intel Xeon).", "r²SCAN single points, saddles and vibrations along the guest's chains of hops, in VASP, 3 runs (121 atoms): 10,878 to 30,248 s each on 32 vCPUs (AMD EPYC, Intel Xeon).", "the guest in the host's atoms' places, on the learned potential PET-MAD-S 1.6, 3 runs (121 atoms): 2,325 to 2,863 s each on 32 vCPUs (AMD EPYC, Intel Xeon).", "r²SCAN single points of the guest's gas or crystal, in VASP (2 atoms): 526 s on 16 vCPUs (AMD EPYC).", "PBEsol single points of the guest's gas or crystal, in VASP (2 atoms): 488 s on 16 vCPUs (AMD EPYC).", "RPBE single points of the guest's gas or crystal, in VASP (2 atoms): 416 s on 16 vCPUs (AMD EPYC)."]}